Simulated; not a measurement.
{"material": "AlN with Ca on 8.33% of the cation sites and Ti on 8.33% of the cation sites, as a (0001) film at +3% biaxial strain", "series": ["AlN with 4 X on cation sites and 4 Ti on cation sites, in a cell of 48 formula units, as a film at +3% strain: the element X changes", "AlN with 4 Ca on cation sites and 4 Ti on cation sites, in a cell of 48 formula units, as a film: the strain changes", "AlN with 4 Ca on cation sites and 4 X on cation sites, in a cell of 48 formula units, as a film at +3% strain: the element X changes", "AlN with n Ca on cation sites and n Ti on cation sites, in a cell of 48 formula units, as a film at +3% strain: the number n changes"], "method": "Plane-wave PAW DFT in our DFT code, with static nuclei, in a neutral periodic cell of 48 formula units, Al40Ca4Ti4N48. Structures were searched with the learned potential PET-MAD, which also proposed the steps, and relaxed on r²SCAN+rVV10's forces at the k-point (¼, ¼, ¼). Values in r²SCAN, PBEsol and LDA are each relaxed again in that functional, on its own lattice, and HSE06's are single points on the r²SCAN+rVV10 structures. Energies, gaps and charges are taken on four k-points that include Γ, after a search for lower electronic states, which also tries spin in the main method, and in the others if the gap is narrow. A gap is between the last filled and the first empty level there, a defect's included. The smooth cutoff is centred at 570 eV, or 510 eV in HSE06. The film is a bulk cell with no surfaces, whose plane is held at this strain from the same composition's stress-free wurtzite phase (positive is tensile). Its height is free. The cations are in one fixed quasi-random arrangement. Coordinations are Hoppe's effective ones, with their weighted bond lengths. The dopants' and vacancies' sites aren't searched again in the reversed state, so it can differ in energy. Uniform reversal is a climbing elastic band on which the columns of atoms along c are held in step. The atoms are otherwise free. A barrier is its top over the starting state. That top wasn't tested for a second unstable direction, so a lower way may lie beside it. The polarisation is half the charge that a reversal moves along c, by Berry phases. Those phases, and the images' and the reversed state's energies, are at (¼, ¼, ¼). The steepest slope is the field along c at which the band's own path would run downhill throughout. Nothing is relaxed in a field, so it only estimates the intrinsic coercive field. Real films switch by nuclei and moving walls, at lower fields. The free path holds no atoms, and its barrier depends on the cell's size. It was searched with PET-MAD, on which its way between the saddles rests. The other methods have only the saddle that is highest in the main one.", "known_errors": ["The checks against measurements give mean differences, for r²SCAN+rVV10 unless another method is named. Our marks were set beforehand. A value's is in brackets, and changes between compositions or stresses have to be within 50% of their size, with 80% going the right way.", "The polarisation, against the remanent one of AlScN, AlBN, AlYN, AlGdN, GaScN and ZnMgO films: 7% off on 15 values (mark 10%); the changes are 37% off; 6 of 6 go the right way. This met our marks.", "The steepest slope of a uniform reversal's energy against its polarisation, in stress-free cells, against alloy films' coercive fields: 4.0 times as large on 9 values (mark 50%). This missed our marks. In clamped AlScN it's 6 times. Films switch by nuclei and moving walls.", "That slope's relative changes, against those of coercive fields: the changes are 39% off; 12 of 14 go the right way. This met our marks.", "Barriers have no measured values. Other dopants weren't checked, nor the effects of vacancies.", "VASP's r²SCAN+rVV10 differs by 1% on 6 barriers (of 228 meV per formula unit on average).", "In undoped crystals, on 24 barriers (of 409 meV per formula unit on average), the differences from the RPA are 3% for r²SCAN+rVV10, 4% for r²SCAN, 8% for PBEsol, 4% for LDA and 2% for HSE06.", "The free path is searched twice, the second time harder, and the lower sound one is kept. ", "Our DFT code warns that the Berry phases' mesh is coarse, but 2×2×4 k-points changed 7 polarisations by 0.2% at most.", "Another quasi-random arrangement of the dopants changed 12 uniform barriers by 4% on average, and 19 meV per formula unit at most."], "starting_state": {"r²SCAN+rVV10": {"a_A": 3.275, "c_A": 4.89, "c_over_a": 1.493, "mean_u": 0.3968, "least_and_most_buckling_of_a_column_A": [0.24, 0.59], "volume_per_cation_site_A3": 22.71, "by_element": {"Al": {"coordination": 3.9, "bond_A": 1.92, "bader_charge_e": 2.49}, "Ca": {"coordination": 4.2, "bond_A": 2.28, "bader_charge_e": 1.44}, "Ti": {"coordination": 4.0, "bond_A": 1.96, "bader_charge_e": 2.06}, "N": {"coordination": 3.7, "bond_A": 1.93, "bader_charge_e": -2.37}}, "mean_stress_in_the_plane_GPa": 10.2}, "gap_eV": {"r²SCAN+rVV10": 1.96, "HSE06": 2.94}}, "uniform_reversal": {"by the layered hexagonal structure": {"motion": "Each buckled layer flattens, and buckles the other way.", "barrier_meV_per_formula_unit": {"r²SCAN+rVV10": 173.3, "r²SCAN": 182.5, "PBEsol": 136.4, "LDA": 130.7, "HSE06": 173.3}, "polarisation_uC_per_cm2": {"r²SCAN+rVV10": 111.3, "r²SCAN": 111.7, "PBEsol": 109.1, "LDA": 109.8}, "steepest_slope_as_a_field_there_and_back_MV_per_cm": {"r²SCAN+rVV10": [19.1, 17.7], "r²SCAN": [19.9, 18.6], "PBEsol": [15.5, 14.2], "LDA": [15.3, 14.0]}, "reversed_state's_energy_meV_per_formula_unit": {"r²SCAN+rVV10": 15.1, "r²SCAN": 14.9, "PBEsol": 13.9, "LDA": 14.4}, "r²SCAN+rVV10": {"anions'_mean_travel_against_the_cations_A": 1.012, "effective_charge_of_an_anion_over_that_travel_e": -3.12, "images": {"charge_switched_uC_per_cm2": [0.0, 8.0, 18.5, 32.5, 51.3, 78.9, 113.1, 147.3, 173.1, 190.4, 204.0, 214.7, 222.7], "energy_meV_per_formula_unit": [0.0, 9.8, 36.0, 73.3, 115.9, 156.6, 173.1, 156.5, 119.5, 82.6, 48.6, 24.1, 15.1], "largest_force_left_eV_per_A": 0.03}}, "top": {"r²SCAN+rVV10": {"a_A": 3.275, "c_A": 4.333, "c_over_a": 1.323, "mean_u": 0.5022, "least_and_most_buckling_of_a_column_A": [-0.02, 0.0], "volume_per_cation_site_A3": 20.13, "by_element": {"Al": {"coordination": 4.1, "bond_A": 1.909, "bader_charge_e": 2.52}, "Ca": {"coordination": 4.8, "bond_A": 2.183, "bader_charge_e": 1.36}, "Ti": {"coordination": 4.6, "bond_A": 1.964, "bader_charge_e": 2.06}, "N": {"coordination": 4.0, "bond_A": 1.924, "bader_charge_e": -2.38}}, "mean_stress_in_the_plane_GPa": -11.9}, "gap_eV": {"r²SCAN+rVV10": 1.33, "HSE06": 2.2}}}}, "lowest_free_path_found": {"search": "PET-MAD relaxed 10 paths, towards 1 reversed state. The one that was kept, by its r²SCAN+rVV10 top, began as the route by the layered hexagonal structure, taken by single columns. It has 20 high summits in PET-MAD, of which r²SCAN+rVV10 refined 2.", "barrier_meV_per_formula_unit": {"r²SCAN+rVV10": 60.8, "r²SCAN": 58.7, "PBEsol": 57.5, "LDA": 59.3, "HSE06": 58.6}, "r²SCAN+rVV10": {"barrier_eV_per_cell": 2.92, "barrier_over_the_lowest_uniform_one": 0.35, "columns_at_the_top": {"under a fifth of the way": 9, "on their way": 2, "over four fifths of the way": 13}}, "top": {"r²SCAN+rVV10": {"a_A": 3.275, "c_A": 4.914, "c_over_a": 1.5, "mean_u": 0.5167, "least_and_most_buckling_of_a_column_A": [-0.6, 0.58], "volume_per_cation_site_A3": 22.83, "by_element": {"Al": {"coordination": 3.9, "bond_A": 1.914, "bader_charge_e": 2.49}, "Ca": {"coordination": 4.2, "bond_A": 2.28, "bader_charge_e": 1.44}, "Ti": {"coordination": 4.0, "bond_A": 1.962, "bader_charge_e": 2.06}, "N": {"coordination": 3.7, "bond_A": 1.924, "bader_charge_e": -2.37}}, "mean_stress_in_the_plane_GPa": 8.4}, "gap_eV": {"r²SCAN+rVV10": 1.93, "HSE06": 2.89}}}, "changes": {"from": "AlN with Ca on 8.33% of the cation sites and Ti on 8.33% of the cation sites, as a (0001) film at 0% biaxial strain", "the barrier to uniform reversal by the layered hexagonal structure, in meV per formula unit": {"r²SCAN+rVV10": -193.5, "r²SCAN": -190.7, "PBEsol": -185.6, "LDA": -193.0, "HSE06": -190.8, "methods_agree_on_the_sign": "yes"}, "the barrier on the lowest free path found, in meV per formula unit": {"r²SCAN+rVV10": -21.3, "r²SCAN": -20.0, "PBEsol": -21.0, "LDA": -22.4, "HSE06": -19.9, "methods_agree_on_the_sign": "yes"}, "the polarisation that reverses by the layered hexagonal structure, in μC/cm²": {"r²SCAN+rVV10": -15.5, "r²SCAN": -15.0, "PBEsol": -16.5, "LDA": -17.5, "methods_agree_on_the_sign": "yes"}}, "r²SCAN+rVV10_structure_at_the_top_by_the_layered_hexagonal_structure": {"cell_A": [[9.826, 0.0, 0.0], [0.0, 11.346, 0.0], [0.0, 0.0, 8.665]], "fractional_positions": {"Al": "0.0024 0.0003 0.9771; 0.1642 0.2470 0.9763; 0.9993 0.1655 0.2223; 0.1636 0.4122 0.2195; 0.9951 0.0005 0.4700; 0.1602 0.2501 0.4702; 0.9973 0.1661 0.7245; 0.1573 0.4079 0.7261; 0.0028 0.5001 0.9703; 0.1608 0.7542 0.9670; 0.0009 0.6660 0.2236; 0.1637 0.9195 0.2246; 0.9968 0.5005 0.4767; 0.1574 0.7502 0.4812; 0.9964 0.6648 0.7242; 0.1585 0.9212 0.7225; 0.3287 0.9980 0.9755; 0.4970 0.2501 0.9764; 0.3310 0.1689 0.2230; 0.4981 0.4142 0.2214; 0.5013 0.2491 0.4714; 0.3289 0.1639 0.7252; 0.3290 0.4970 0.9642; 0.5023 0.7487 0.9626; 0.4999 0.9199 0.2246; 0.5096 0.7495 0.4855; 0.5050 0.9213 0.7227; 0.8349 0.2539 0.9671; 0.6656 0.1685 0.2239; 0.6730 0.9992 0.4720; 0.8328 0.2492 0.4796; 0.6685 0.1641 0.7235; 0.8396 0.4174 0.7241; 0.6697 0.5016 0.9652; 0.8403 0.7478 0.9697; 0.8364 0.9187 0.2222; 0.6722 0.5018 0.4835; 0.8376 0.7529 0.4778; 0.6793 0.6718 0.7235; 0.8384 0.9170 0.7248", "Ca": "0.3329 0.0019 0.4740; 0.5087 0.4092 0.7270; 0.3320 0.6746 0.7251; 0.6680 0.0017 0.9744", "Ti": "0.3298 0.6662 0.2213; 0.3277 0.4936 0.4806; 0.8355 0.4146 0.2234; 0.6699 0.6686 0.2245", "N": "0.9989 0.0037 0.2241; 0.1617 0.2494 0.2203; 0.9969 0.1668 0.4731; 0.1540 0.4140 0.4678; 0.9975 0.0053 0.7250; 0.1605 0.2465 0.7285; 0.9958 0.1675 0.9758; 0.1646 0.4148 0.9786; 0.0023 0.5004 0.2244; 0.1633 0.7504 0.2228; 0.9976 0.6621 0.4698; 0.1439 0.9070 0.4684; 0.0013 0.4992 0.7248; 0.1409 0.7614 0.7284; 0.0012 0.6618 0.9800; 0.1629 0.9169 0.9816; 0.3311 0.0026 0.2128; 0.4986 0.2497 0.2255; 0.3292 0.1924 0.4725; 0.5074 0.4197 0.4608; 0.3288 0.9966 0.7399; 0.4993 0.2236 0.7248; 0.3304 0.1688 0.9779; 0.4981 0.4219 0.9905; 0.3276 0.4957 0.2313; 0.5016 0.7495 0.2264; 0.3332 0.6678 0.4647; 0.5203 0.9061 0.4689; 0.3128 0.4878 0.7129; 0.5270 0.7589 0.7252; 0.3318 0.6630 0.9866; 0.4809 0.9045 0.9807; 0.6700 0.0020 0.2367; 0.8357 0.2503 0.2272; 0.6691 0.1695 0.4689; 0.8340 0.4163 0.4726; 0.6746 0.0010 0.7092; 0.8336 0.2535 0.7218; 0.6687 0.1918 0.9798; 0.8375 0.4195 0.9773; 0.6665 0.4989 0.2240; 0.8377 0.7507 0.2275; 0.6734 0.6646 0.4700; 0.8367 0.9148 0.4714; 0.6925 0.5129 0.7274; 0.8389 0.7515 0.7219; 0.6713 0.6672 0.9804; 0.8556 0.9042 0.9775"}}, "run_times": ["one route's r²SCAN+rVV10 relaxations and elastic bands in our DFT code, with starts and steps from PET-MAD (96 atoms): 551 s on 8 vCPUs (AMD EPYC 9755).", "a search for paths with PET-MAD, and its r²SCAN+rVV10 saddles in our DFT code, 2 runs (96 atoms): 2,685 to 6,792 s each on 16 vCPUs (AMD EPYC 9755).", "r²SCAN+rVV10 single points in our DFT code, with a search for lower electronic states and Bader charges (96 atoms): 420 s on 8 vCPUs (AMD EPYC 9755).", "the phases, bands and saddle relaxed again in r²SCAN, in our DFT code, with steps from PET-MAD (96 atoms): 742 s on 8 vCPUs (AMD EPYC 9755).", "r²SCAN single points in our DFT code, with a search for lower electronic states (96 atoms): 275 s on 8 vCPUs (AMD EPYC 9755).", "the phases, bands and saddle relaxed again in PBEsol, in our DFT code, with steps from PET-MAD (96 atoms): 334 s on 8 vCPUs (AMD EPYC 9755).", "PBEsol single points in our DFT code, with a search for lower electronic states (96 atoms): 52 s on 8 vCPUs (AMD EPYC 9755).", "the phases, bands and saddle relaxed again in LDA, in our DFT code, with steps from PET-MAD (96 atoms): 272 s on 8 vCPUs (AMD EPYC 9755).", "LDA single points in our DFT code, with a search for lower electronic states (96 atoms): 47 s on 8 vCPUs (AMD EPYC 9755).", "HSE06 single points in our DFT code, with a search for lower electronic states (96 atoms): 38 s on one H100.", "r²SCAN+rVV10 single points in our DFT code, with a search for lower electronic states and Berry phases (96 atoms): 408 s on 8 vCPUs (AMD EPYC 9755).", "r²SCAN single points in our DFT code, with a search for lower electronic states and Berry phases (96 atoms): 465 s on 8 vCPUs (AMD EPYC 9755).", "PBEsol single points in our DFT code, with a search for lower electronic states and Berry phases (96 atoms): 88 s on 8 vCPUs (AMD EPYC 9755).", "LDA single points in our DFT code, with a search for lower electronic states and Berry phases (96 atoms): 73 s on 8 vCPUs (AMD EPYC 9755)."]}